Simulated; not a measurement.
{"formula": "SrCaBi", "space_group": "P4/nmm", "property": "relaxed structure and formation energy", "method": {"name": "r²SCAN+rVV10", "program": "dft", "known_error": "On compounds with a large volume per atom in our tests, it missed measured formation enthalpies by 0.06 eV per atom and volumes by 1.7% on average. Its competing phases and elements may have used any of our builds. Put on one zero, their energies agreed within 0.13 meV per atom in nine of ten, but about one magnetic run in fifty ended in another state."}, "notes": ["A learned potential took the relaxation's first steps, and DFT finished it. No distortion of lower symmetry was looked for, except any that an order of spins or orbitals brings, so the crystal may be unstable against one.", "The values with spin–orbit coupling rest on a further run, with no atom moved and the spins started along c. All the others leave it out. In our tests on four compounds of Pb, formation energies lay 0.12 eV per atom below measured enthalpies on average without the coupling, and 0.03 below with it.", "The hull is built from a list of measured and predicted phases of these elements, in the same method. Most of those were relaxed by a learned potential and then loosely by DFT, which in a few left the potential's cell as it was.", "Without spin–orbit coupling, which lowers free atoms of Tl, Pb, Bi and Po, the cohesive energy is too high.", "The states at the Fermi level are averaged over about 0.1 eV.", "The formation energy is relative to fcc Sr (ferromagnetic in r²SCAN+rVV10, unlike the real metal; the moments lower that metal by about 8 meV per Sr atom), fcc Ca and rhombohedral Bi."], "caution": "Some of these results are doubtful; see the notes after them.", "values": {"formation_energy_eV_per_atom": -0.937, "energy_above_hull_meV_per_atom": 66, "cohesive_energy_eV_per_atom": 3.17, "band_gap_eV": 0.0, "states_at_fermi_level_per_eV_per_atom": 0.12, "unenhanced_sommerfeld_coefficient_mJ_per_K2_per_mol_of_atoms": 0.29, "density_g_per_cm3": 5.26, "volume_Å3_per_atom": 35.42, "magnetic_order": "ferromagnetic", "kind_of_order_is_decided_in_this_method": false, "net_moment_μB_per_formula_unit": 0.99, "formation_energy_with_spin_orbit_eV_per_atom": -0.915, "band_gap_with_spin_orbit_eV": 0.0, "states_at_fermi_level_with_spin_orbit_per_eV_per_atom": 0.13, "dimensions_of_bonding": 3, "is_polar": false, "nearest_neighbours_Å": {"Ca–Bi": 3.37, "Sr–Bi": 3.47}, "neighbours": {"Sr": "5 Bi (1 at 3.47 and 4 at 3.54 Å), 4 Ca at 3.97 Å and 4 Sr at 4.35 Å", "Ca": "4 Bi at 3.37 Å, 4 Ca at 3.45 Å and 4 Sr at 3.97 Å", "Bi": "4 Ca at 3.37 Å and 5 Sr (1 at 3.47 and 4 at 3.54 Å)"}, "lowest_mixture_of_other_formulas": [{"formula": "Sr3Ca5Bi4", "space_group": "P4mm", "share_of_atoms": 0.8, "formation_energy_eV_per_atom": -0.986, "structure_is_from": "our own calculations"}, {"formula": "Sr5Bi3", "space_group": "P6_3/mcm", "share_of_atoms": 0.178, "formation_energy_eV_per_atom": -1.096, "structure_is_from": "the Materials Project"}, {"formula": "Sr", "share_of_atoms": 0.022}], "energy_above_that_mixture_meV_per_atom": 46}, "structure": {"origin_choice": 2, "cell": {"a": 4.879, "c": 8.927}, "sites": [["Sr", "2c", 0.25, 0.25, 0.3514], ["Ca", "2a", 0.75, 0.25, 0], ["Bi", "2c", 0.25, 0.25, 0.7398]], "relaxed_in": "r²SCAN+rVV10", "before_relaxation": {"source": "a calculated one from the Alexandria database", "space_group": "P4/nmm", "origin_choice": 2, "cell": {"a": 4.944, "c": 9.011}, "sites": [["Sr", "2c", 0.25, 0.25, 0.3516], ["Ca", "2a", 0.75, 0.25, 0], ["Bi", "2c", 0.25, 0.25, 0.7417]]}}, "notes_on_the_results": {"notes": ["Another state ties with parallel spins, which are shown by convention.", "The crystal lies 66 meV per atom above another structure of this formula, one from our own calculations in space group I4/mmm. That structure has a formation energy of −1.004 eV per atom and 35.6 Å³ per atom, and is listed with 6 atoms in its primitive cell. On its own mesh of k-points, that structure's gap is 0.5 eV in r²SCAN+rVV10 (a full calculation, which looks between those k-points, may find it up to 1 eV narrower, or closed).", "The relaxed crystal is itself among the listed phases, one from Alexandria.", "The magnetic order is undecided, since the lowest states are too close to rank with confidence. DFT often gives a metal weak moments that the real one lacks, so this one's may not be real.", "Its electrons could fill whole bands, but these overlap the next by at least 0.82 eV."]}, "run_times": {"relaxation_and_ground_state": ["The learned potential PET-MAD, first guess at the structure, which DFT may not use (6 atoms): 13 s on 4 vCPUs (AMD EPYC).", "r²SCAN+rVV10 single point, 7 runs: from 9 s (6 atoms, 150 k-points, light settings) to 28 s (12 atoms, 72 k-points, spin-polarised, light settings) on 4 vCPUs, summing to 2.0 min.", "r²SCAN+rVV10 single point, 4 runs (12 atoms, spin-polarised, light settings): from 6 s to 10 s (both of those: 72 k-points) on 16 vCPUs (AMD EPYC), summing to 35 s.", "r²SCAN+rVV10 relaxation, 3 runs (spin-polarised): from 11 s (6 atoms, 192 k-points, 6 steps) to 21 s (12 atoms, 196 k-points, 5 steps) on 16 vCPUs (AMD EPYC), summing to 44 s.", "r²SCAN+rVV10 single point with band energies (6 atoms, 392 k-points, bands at 123 k-points, spin-polarised): 12 s on 16 vCPUs (AMD EPYC).", "r²SCAN+rVV10 single point with density of states (6 atoms, 108 k-points, 864-point k-mesh for the density of states, spin-polarised): 9 s on 16 vCPUs (AMD EPYC).", "r²SCAN+rVV10+SOC single point with density of states (6 atoms, 108 k-points, 864-point k-mesh for the density of states): 23 s on 16 vCPUs (AMD EPYC).", "Together these used 42 vCPU-minutes."]}}